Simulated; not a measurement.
{"formula": "La2Cu3In5", "space_group": "Ibam", "property": "electric field gradients and quadrupole couplings", "method": {"name": "r²SCAN", "program": "dft", "known_error": "In our tests on 74 crystals, 83 quadrupole couplings of various elements lay typically 10% from the measured ones, and within 25% four times in five, though small ones can be far off."}, "notes": ["The gradients are for atoms at rest. Vzz is the tensor's principal value of largest size. A coupling is the size of eQVzz/h, for the isotope's tabulated quadrupole moment Q (Stone, IAEA, INDC(NDS)-0833, 2021). A site's number counts its element's sites in the structure's order.", "Spin–orbit coupling is left out, which can move the gradients at and beside In. In our tests it moved some heavy elements' by next to nothing, and Bi's in Bi₂Se₃ by over half."], "caution": "Some of these results are doubtful; see the notes after them.", "structure": {"cell": {"a": 11.037, "b": 12.828, "c": 6.414}, "sites": [["La", "8j", 0.2492, 0.369, 0], ["Cu", "4a", 0, 0, 0.25], ["Cu", "8j", 0.1273, 0.6252, 0], ["In", "4b", 0.5, 0, 0.25], ["In", "8g", 0, 0.2523, 0.25], ["In", "8j", 0.143, 0.1066, 0]], "relaxed_in": "r²SCAN", "starting_structure": "a calculated one from the Alexandria database"}, "values": {"sites": {"La": {"Vzz_1e21_V_per_m2": 5.46, "asymmetry": 0.05, "isotope": "139La", "quadrupole_coupling_size_MHz": 27.2, "highest_NQR_line_MHz": 5.83}, "Cu1": {"Vzz_1e21_V_per_m2": 1.47, "asymmetry": 0.83, "Vzz_axis": "along b", "isotope": "63Cu", "quadrupole_coupling_size_MHz": 7.83, "highest_NQR_line_MHz": 4.34}, "Cu2": {"Vzz_1e21_V_per_m2": 0.66, "asymmetry": 0.58, "Vzz_axis": "at 38° to its shortest bond (to In)", "isotope": "63Cu", "quadrupole_coupling_size_MHz": 3.52, "highest_NQR_line_MHz": 1.86}, "In1": {"Vzz_1e21_V_per_m2": -5.86, "asymmetry": 0.26, "isotope": "115In", "quadrupole_coupling_size_MHz": 109, "highest_NQR_line_MHz": 18.1}, "In2": {"Vzz_1e21_V_per_m2": -10.7, "asymmetry": 0.24, "isotope": "115In", "quadrupole_coupling_size_MHz": 200, "highest_NQR_line_MHz": 33.2}, "In3": {"Vzz_1e21_V_per_m2": 5.29, "asymmetry": 0.93, "isotope": "115In", "quadrupole_coupling_size_MHz": 98.8, "highest_NQR_line_MHz": 15.3}}}, "ground_state": {"method": "r²SCAN", "program": "dft", "energy_above_hull_meV_per_atom": 13, "magnetic_order": "none"}, "notes_on_the_results": {"notes": ["At Cu1, a coarser mesh of k-points changes the gradient by 5%.", "At Cu2, a coarser mesh of k-points changes the gradient by 12%.", "By Löwdin's projections, Cu1's d orbitals hold 9.75 electrons, and dxy + dx²−y² − (dxz + dyz)/2 − dz² is −0.02, with z along the axis of Vzz; Cu2's d orbitals hold 9.73 electrons, and dxy + dx²−y² − (dxz + dyz)/2 − dz² is −0.01, with z along the axis of Vzz. These counts move charge from anions to cations, so they compare only between sites with like neighbours, and to about 0.03 electron. A positive imbalance makes Vzz more positive, but uneven p orbitals, which aren't counted, often outweigh it.", "At La, In1, In2 and In3, a coarser mesh of k-points may change the gradient by up to a quarter, or by 0.04 × 10²¹ V/m² where it is small.", "Where the asymmetry is near 1, Vzz's sign and axis say little."]}, "run_times": {"this_property": ["r²SCAN single point with electric field gradients, 2 runs (20 atoms): 35 s (256 k-points) and 52 s (500 k-points) on 16 vCPUs (Intel Xeon).", "r²SCAN single point (20 atoms, 256 k-points): 37 s on 16 vCPUs (Intel Xeon).", "Together these used 33 vCPU-minutes."]}}